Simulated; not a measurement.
{"formula": "BeGeAsP", "space_group": "Cc", "property": "Seebeck coefficient against doping and temperature", "of": {"carriers": "holes"}, "method": {"name": "Boltzmann equation at a constant relaxation time, on HSE06's bands with spin–orbit coupling, as our own script fitted them to its levels and r²SCAN's", "program": "The DFT code and BoltzTraP2 26.3.1", "known_error": "In our tests on 16 doped crystals with gaps under 1 eV in r²SCAN, it missed 66 measured coefficients by 20 μV/K in the median, and nine in ten by under 70."}, "notes": ["BoltzTraP2 interpolated the bands from 612 k-points that symmetry leaves distinct, and misses further points near the edges by about 2 meV.", "Each mass is that of one parabolic band with as many holes and the same conductivity or Seebeck coefficient.", "The values without an axis are for grains of all orientations side by side. In so low a symmetry the axes are the conductivity's principal ones, which are found anew at each doping and temperature.", "While one sign of carrier conducts, the coefficient depends on how the relaxation time changes with energy, and not on its length. The second set of values has scattering in proportion to the density of states, which in doped crystals missed measurements by more, nearly always falling short, and sometimes had the wrong sign.", "Doping only moves the Fermi level in the static crystal's bands, which is crude at 10²¹ per cm³. Phonon drag and polarons are left out, and whether the crystal can be so doped or so heated isn't calculated."], "structure": {"cell": {"a": 7.485, "b": 7.485, "c": 6.491, "beta": 125.17}, "sites": [["Be", "4a", 0, 0.1336, 0], ["Ge", "4a", 0.0134, 0.3802, 0.5], ["As", "4a", 0.1179, 0.1106, 0.7502], ["P", "4a", 0.1448, 0.3625, 0.2499]], "relaxed_in": "r²SCAN", "starting_structure": "a calculated one from the Open Quantum Materials Database"}, "values": {"net_doping_per_cm3": [1e+18, 1e+19, 1e+20, 1e+21], "seebeck_coefficient_microvolt_per_K": {"300 K": [396, 219, 103, 37], "600 K": [541, 348, 183, 71], "900 K": [621, 425, 242, 101]}, "seebeck_coefficient_with_scattering_by_density_of_states_microvolt_per_K": {"300 K": [297, 124, 44, 20], "600 K": [425, 235, 96, 38], "900 K": [507, 313, 147, 55]}, "seebeck_coefficient_by_axis_microvolt_per_K": {"best conducting": {"300 K": [385, 206, 90, 33], "600 K": [519, 326, 164, 64], "900 K": [598, 403, 223, 93]}, "second": {"300 K": [412, 240, 116, 38], "600 K": [564, 370, 196, 72], "900 K": [637, 440, 253, 103]}, "third": {"300 K": [420, 244, 119, 42], "600 K": [576, 382, 209, 80], "900 K": [655, 458, 270, 112]}}, "conductivity_over_relaxation_time_1e18_per_ohm_m_s": {"300 K": [0.083, 0.79, 6.9, 62], "600 K": [0.072, 0.71, 6.7, 61], "900 K": [0.067, 0.67, 6.5, 60]}, "conductivity_over_relaxation_time_by_axis_1e18_per_ohm_m_s": {"best conducting": {"300 K": [0.16, 1.5, 11, 76], "600 K": [0.12, 1.2, 10, 75], "900 K": [0.1, 1.0, 9.3, 73]}, "second": {"300 K": [0.056, 0.55, 6.0, 61], "600 K": [0.058, 0.58, 6.0, 60], "900 K": [0.059, 0.6, 6.0, 60]}, "third": {"300 K": [0.033, 0.33, 3.7, 49], "600 K": [0.037, 0.37, 3.9, 49], "900 K": [0.04, 0.41, 4.2, 48]}}, "undoped_seebeck_coefficient_microvolt_per_K": {"900 K": 62}, "undoped_seebeck_coefficient_with_scattering_by_density_of_states_microvolt_per_K": {"900 K": 71}, "undoped_seebeck_coefficient_by_axis_microvolt_per_K": {"best conducting": {"900 K": 138}, "second": {"900 K": -56}, "third": {"900 K": 84}}, "undoped_conductivity_over_relaxation_time_1e18_per_ohm_m_s": {"900 K": 0.0017}, "undoped_conductivity_over_relaxation_time_by_axis_1e18_per_ohm_m_s": {"best conducting": {"900 K": 0.0023}, "second": {"900 K": 0.0017}, "third": {"900 K": 0.001}}, "undoped_carriers_of_each_sign_per_cm3": {"900 K": 1.3e+16}, "fermi_level_below_the_valence_band_top_eV": {"300 K": [-0.05, 0.02, 0.13, 0.4], "600 K": [-0.17, -0.05, 0.1, 0.39], "900 K": [-0.32, -0.14, 0.06, 0.37]}, "conductivity_mass_in_electron_masses": {"300 K": [0.34, 0.36, 0.41, 0.45], "600 K": [0.39, 0.4, 0.42, 0.46], "900 K": [0.42, 0.42, 0.43, 0.47]}, "seebeck_mass_in_electron_masses": {"300 K": [0.47, 0.52, 0.8, 1.2], "600 K": [0.72, 0.74, 0.89, 1.2], "900 K": [0.9, 0.91, 0.99, 1.2]}, "highest_power_factor_over_relaxation_time_1e10_W_per_m_K2_s": {"300 K": 9.1, "600 K": 32, "900 K": 62}, "doping_at_that_power_factor_per_cm3": {"300 K": 7e+20, "600 K": 7e+20, "900 K": 9e+20}, "seebeck_coefficient_at_that_power_factor_microvolt_per_K": {"300 K": 46, "600 K": 85, "900 K": 107}, "with_a_coefficient_of_at_least_100_microvolt_per_K": {"highest_power_factor_over_relaxation_time_1e10_W_per_m_K2_s": {"300 K": 7.3, "600 K": 31}, "doping_at_that_power_factor_per_cm3": {"300 K": 1e+20, "600 K": 5e+20}, "seebeck_coefficient_at_that_power_factor_microvolt_per_K": {"300 K": 101, "600 K": 101}}, "gap_of_these_bands_eV": 1.33}, "ground_state": {"method": "r²SCAN", "program": "dft", "energy_above_hull_meV_per_atom": 3, "magnetic_order": "none"}, "notes_on_the_results": {"notes": ["The bands are r²SCAN's, corrected by a fit to HSE06's own levels at 61 k-points. Near the edges the fit misses a point that is left out of it by about 2 meV, on average.", "The bands have a gap of 1.33 eV, against a gap of 0.92 eV in r²SCAN with spin–orbit coupling.", "Within 0.3 eV of their top, the valence bands have maxima at Γ (one valley), at Γ (one valley, 0.09 eV lower) and at Γ (one valley, 0.28 eV lower).", "The undoped values hang on the gap, and the coefficient above all on the assumption that electrons and holes have the same relaxation time. At 900 K they hold only for a perfect crystal, since a real one's defects can outnumber so few carriers. At 300 and 600 K the gap is too wide for the sums to give them.", "The highest power factor is sought among the dopings of 10¹⁷ to 10²¹ per cm³ that give the coefficient the carriers' own sign, and leave the Fermi level within 0.5 eV of the gap. At 300 and 600 K its coefficient is under 100 μV/K in size, so the carriers' own conduction of heat would leave a poor thermoelectric.", "The remaining notes are on the crystal's structure and ground state.", "At its size, the gap in r²SCAN is typically 20 to 40% too narrow, by our tests, and can be under half the real one."]}, "run_times": {"this_property": ["r²SCAN+SOC single point with band energies, 8 runs (8 atoms, 128 k-points): from 12 s (bands at 17 k-points) to 28 s (bands at 131 k-points) on 16 vCPUs (AMD EPYC), summing to 2.7 min.", "Gaussian-process model of a hybrid's correction to the bands, 3 runs: 2 to 3 s each on 4 vCPUs (AMD EPYC), summing to 7 s.", "HSE06+SOC single point with band energies, 2 runs (8 atoms, 32 k-points, light settings): 68 s (bands at 20 k-points) and 88 s (bands at 28 k-points) on 16 vCPUs (AMD EPYC).", "BoltzTraP2, band interpolation and Boltzmann transport (8 atoms, 14 bands, 612 irreducible k-points): 40 s on 4 vCPUs (AMD EPYC).", "BoltzTraP2, band interpolation and search for valleys (8 atoms, 14 bands, 612 irreducible k-points): 44 s on 4 vCPUs (AMD EPYC).", "Together these used 91 vCPU-minutes."]}}